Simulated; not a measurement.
{"fragment": "NH2NH", "formula": "H3N2", "covered_by": "(Cp)*, 3 in the cell, or 1.8 a nm²", "abbreviations": {"Cp": "cyclopentadienyl, C5H5"}, "face": "Ru(10-15)", "about": "Part of a network of reactions for the thermal atomic layer deposition of Ru on itself. The slab was cut from the crystal at rev-vdW-DF2's lattice (a = 2.711, c = 4.276 Å), and is 7.2 Å thick, with its lowest 50% of atoms held. It has narrow (0001) terraces, between steps of both close-packed sorts. In rev-vdW-DF2's tests of this slab with Cl, CO and an adatom, a finer k-mesh than the energies' moved an energy of adsorption by up to 0.01 eV (0.6%), a wider cell (where the site was the same) by 0.01 eV (0.6%), and more held layers by 0.13 eV (7.0%), where the percentages are of those energies' mean size.", "method": "Plane-wave PAW DFT in our DFT code. rev-vdW-DF2 made the structures and vibrations, from starts that learned potentials proposed, and r²SCAN+rVV10, optB88-vdW and RPBE are single points on those structures. optB88-vdW is close kin to rev-vdW-DF2, so their agreement shows little. RPBE has no dispersion, so it binds large fragments too weakly, to the slab and to each other. A star marks what is adsorbed. Energies are electronic, with no zero-point energy unless they say so. PET-MAD ran with D3 dispersion. The slab is Ru100, with its lowest 50 atoms held, in a cell of 1.69 nm² by 22.5 Å, with a dipole correction. Its k-mesh is 2×2 shifted for structures and 2×2 shifted for energies, which are extrapolated from a Gaussian smearing of 0.2 eV. Each energy had a search for lower electronic states. rev-vdW-DF2's also tested for a magnet, and the other methods have spin only where it found one. In a bond or a structure the slab's atoms are marked (s) and the layer's (l), and z is from the slab's highest atom under the layer alone. Atoms count as bonded within 1.22 times the sum of their covalent radii plus 0.1 Å, and hollows of different stacking aren't told apart. Wavenumbers are with the slab held still, so by the reduced mass the stretch of a bond to one of its atoms is too low, by up to about half where that atom is much the lighter. The layer is held still too, so the stretch of a heavy atom's bond to one of its light atoms can be several times too low. The layer's copies are spectators, and whatever the equation names is added to them. Every structure has that same count, which stay whole on the slab but are arranged anew, and its energy is taken against the layer alone, as its own search arranged it, which needn't be the lowest way. What is added can squeeze the spectators into the rest of a small cell, which can cost more than on a wide face at this coverage. Only a metal atom that is added, bare or in a complex, may bond to spectators, and not if one of its ligands is their like. Any other bond to one counts as another species, and so as another step. Whether such a layer would form, or last at a process's temperature, isn't tested here.", "the_layer_alone_in_rev-vdW-DF2": {"copies_by_their_bonds": {"C to 1 Ru (×4); C to 2 Ru": 2, "C to 1 Ru (×5)": 1}}, "known_errors": ["Against 9 binding energies of H, O and small molecules on Ru, Rh and Ir, derived from measurements, the mean absolute error was 0.33 eV (29% of the mean size) in rev-vdW-DF2, 0.49 (43%) in r²SCAN+rVV10, 0.33 (29%) in optB88-vdW and 0.29 (25%) in RPBE. In rev-vdW-DF2, all of them were too strong. RPBE's error is mostly that of NH₃ and two alkanes, which it binds too weakly or not at all. In rev-vdW-DF2, 7 differences between them of over 0.2 eV (0.61 on average) were 25% off, and 100% had the right sign. So rev-vdW-DF2 missed our pass mark (0.2 eV and 25%, with differences under 50% off and 85% right in sign). Trends between faces are barely tested. No measured case had a halogen, a precursor or a large ligand, or was on Mo or a compound.", "That check is of clean faces. Among spectators only two values were checked, water's binding among O on Ru and CO's barrier to burning among O on Rh (with 0.44 of a layer, against the measured 0.5), and the mean absolute error was 0.18 eV (20% of the mean size) in rev-vdW-DF2, 0.33 (37%) in r²SCAN+rVV10, 0.18 (21%) in optB88-vdW and 0.27 (30%) in RPBE. These are too few for a pass.", "A lower arrangement may exist. A fragment that is no step's reactant has seldom had such a start.", "Of 161 random states and tops on covered faces, a search twice as long from another seed found one lower by over 0.1 eV for 29 (18%), by 1.12 eV at most, and only a higher one for 25. It found one for 1 of the 2 that had none.", "In 14 random cases with no spin in the narrower cells, VASP's r²SCAN+rVV10 gave the saddles' heights over their two ends within 0.008 eV of this program's on average (1.0% of their mean size), and 0.04 eV at worst."], "search": "The learned potential PET-MAD relaxed 66 starts, and then 32 changes to the lowest. Some were set aside, as it bonded to a spectator (3 starts). Another learned potential relaxed the lowest again. DFT relaxed 4 of the proposed structures.", "reaction": "2 NH3(g) → NH2NH* + 1.5 H2(g)", "its_energy_eV": {"covered": {"rev-vdW-DF2": 0.21, "r²SCAN+rVV10": 0.23, "optB88-vdW": 0.24, "RPBE": 1.22, "range": "1.01 eV, 213% of their mean size (0.03 eV without RPBE)", "signs": "agree"}, "clean": {"rev-vdW-DF2": -0.06, "r²SCAN+rVV10": -0.06, "optB88-vdW": -0.03, "RPBE": 0.94}}, "rise_from_the_clean_face_eV": {"rev-vdW-DF2": 0.28, "r²SCAN+rVV10": 0.28, "optB88-vdW": 0.26, "RPBE": 0.28, "range": "0.02 eV, 7% of their mean size (0.02 eV without RPBE)", "signs": "agree"}, "in_rev-vdW-DF2": {"bonded": "N to 2 Ru; N to 1 Ru", "bonded_on_the_clean_face": "N to 2 Ru; N to 1 Ru", "bonds_to_the_slab_Å": {"N1–Ru(s)": [2.13, 2.14], "N3–Ru(s)": [2.18]}, "own_bonds_Å": {"N1–H2": 1.03, "N1–N3": 1.46, "N3–H4": 1.03, "N3–H5": 1.03}, "bader_charge_e": -0.33, "bader_charges_e": {"N1": -0.71, "H2": 0.35, "N3": -0.69, "H4": 0.36, "H5": 0.37}, "work_function_eV": {"the_layer_alone": 3.99, "with_it": 3.57}, "wavenumbers_cm-1": "169 213 324 377 467 588 666 869 1016 1182 1286 1553 3263 3300 3357", "to_the_nearest_spectators_Å": ["H2–H(l) 2.74", "H5–H(l) 3.28", "N3–H(l) 4.17"], "structure_Å": "N1 0.00 0.00 1.27; H2 0.77 -0.13 1.94; N3 -1.07 0.80 1.84; H4 -1.53 0.32 2.62; H5 -0.74 1.73 2.13; Ru(s) 0.38 0.66 -0.72; Ru(s) -0.84 -1.49 -0.02; Ru(s) -2.19 0.87 -0.03; H(l) 0.85 -2.83 2.44; H(l) 0.64 4.68 1.76; H(l) -5.23 0.95 1.51"}, "notes": ["Some of the clean face's values are from a cell of another width."], "run_times": ["a search for a fragment's layers with the learned potential PET-MAD (200 atoms): 5,025 s on 16 vCPUs (AMD EPYC).", "anneals by molecular dynamics, and relaxations with a learned potential, and not DFT (130 atoms): 131 s on one shared H100.", "relaxations with a learned potential, and not DFT, 2 runs (130 to 135 atoms): 1 to 2 s each on one shared H100.", "rev-vdW-DF2 relaxation of a slab in our DFT code, 8 runs (130 to 135 atoms): 549 to 1,831 s each on 16 vCPUs (AMD EPYC, Intel Xeon).", "rev-vdW-DF2 single point on a slab in our DFT code, with a search for lower electronic states, 4 runs (130 to 135 atoms): 76 to 1,937 s each on 16 vCPUs (AMD EPYC, Intel Xeon).", "a search for a fragment's poses with the learned potential PET-MAD (105 atoms): 192 s on 16 vCPUs (Intel Xeon).", "a search for a fragment's poses among spectators with the learned potential PET-MAD (135 atoms): 644 s on 16 vCPUs (AMD EPYC).", "r²SCAN+rVV10 single point on a slab in our DFT code, with a search for lower electronic states, 2 runs (130 to 135 atoms): 1,013 to 1,019 s each on 16 vCPUs (Intel Xeon).", "optB88-vdW single point on a slab in our DFT code, with a search for lower electronic states, 2 runs (130 to 135 atoms): 78 to 98 s each on 16 vCPUs (AMD EPYC).", "RPBE single point on a slab in our DFT code, with a search for lower electronic states, 2 runs (130 to 135 atoms): 100 to 169 s each on 16 vCPUs (Intel Xeon).", "rev-vdW-DF2 force constants of an adsorbate by finite differences in our DFT code (135 atoms): 1,063 s on 16 vCPUs (AMD EPYC)."]}